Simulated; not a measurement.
{"formula": "Ti2Pt2SnSi", "space_group": "Pm", "property": "point defect", "of": {"defect": "Sb on Si's site", "site": ["Si", "1b", 0.619, 0.5, 0.3671]}, "method": {"name": "HSE06 supercell at one k-point, with the atoms held where r²SCAN left them after a search in PBEsol, and corrected for its size", "program": "VASP 6.6.1, with our DFT code for the band gap and the permittivities, and pydefect 0.10.1 for the correction"}, "notes": ["Only the nearest neighbours are listed, so longer bonds may be left out.", "The remaining notes are on the crystal's structure and ground state.", "In an intermetallic compound, boride, carbide or silicide of a transition metal, the gap in r²SCAN can be too wide as well as too narrow.", "With spin–orbit coupling a gap in r²SCAN is usually too narrow, so it needn't be nearer the real one than the gap without."], "caution": "Some of these results are doubtful; see the notes after them.", "structure": {"cell": {"a": 10.441, "b": 4.257, "c": 10.469, "beta": 109.44}, "sites": [["Ti", "1a", 0, 0, 0], ["Ti", "1a", 0.2426, 0, 0.7536], ["Ti", "1a", 0.4903, 0, 0.4848], ["Ti", "1a", 0.751, 0, 0.2467], ["Ti", "1b", 0.1201, 0.5, 0.3632], ["Ti", "1b", 0.3687, 0.5, 0.1199], ["Ti", "1b", 0.627, 0.5, 0.8765], ["Ti", "1b", 0.8658, 0.5, 0.6202], ["Pt", "1a", 0.239, 0, 0.9987], ["Pt", "1a", 0.4962, 0, 0.7466], ["Pt", "1a", 0.7326, 0, 0.4838], ["Pt", "1a", 0.9999, 0, 0.2391], ["Pt", "1b", 0.1178, 0.5, 0.6361], ["Pt", "1b", 0.3673, 0.5, 0.357], ["Pt", "1b", 0.635, 0.5, 0.1321], ["Pt", "1b", 0.882, 0.5, 0.8826], ["Sn", "1a", 0.4977, 0, -0.0001], ["Sn", "1a", 0.7478, 0, 0.7452], ["Sn", "1a", 0.9951, 0, 0.4955], ["Sn", "1b", 0.3669, 0.5, 0.6165], ["Si", "1a", 0.2455, 0, 0.243], ["Si", "1b", 0.1203, 0.5, 0.8757], ["Si", "1b", 0.619, 0.5, 0.3671], ["Si", "1b", 0.875, 0.5, 0.1223]], "relaxed_in": "r²SCAN", "starting_structure": "a calculated one from the Open Quantum Materials Database"}, "values": {"host_band_gap_eV": 1.43, "stable_charges": [1, 0], "further_charges_may_be_stable": true, "transition_levels": [{"charges": "+1/0", "above_valence_band_eV": 1.06, "below_conduction_band_eV": 0.37}]}, "ground_state": {"method": "r²SCAN", "program": "our DFT code", "energy_above_hull_meV_per_atom": 27, "magnetic_order": "none"}, "notes_on_the_results": {"notes": ["Charges from +1 to −1 were calculated, in a supercell of 72 atoms whose images lie 10.4 Å apart. There, at one mean-value k-point, away from Γ, VASP relaxed twelve defect structures with PBEsol, and then, with r²SCAN, the best at each charge that the defect held. A relaxation stops, often at its first step in the second functional, once it is predicted to gain under 4 meV more in the first or 8 meV in the second, and that gain is counted. One that runs out of steps may have up to 50 meV left. The size correction (after Kumagai and Oba) uses a static permittivity of 23. Of three sites it is on the one that is lowest at a charge of +1, by 0.07 and 0.14 eV in PBEsol. Its other charges were started only there, and on another site its levels may differ. Of the four sites that Si has, only three were calculated.", "VASP then ran HSE06 on two of the defect's structures and on the perfect cell, with the atoms held. Those are the states that were stable in r²SCAN or might become so, and the hybrid hasn't tested any other charge. The valence-band top is the perfect cell's highest level, moved by r²SCAN's step from its k-point to the true top, and the gap of 1.4 eV is HSE06's by our DFT code. These values leave out spin–orbit coupling, which narrows the ground state's gap by 0.12 eV.", "As the Fermi level rises through the gap, the defect's charge goes from +1 to 0. (+1/0) lies 1.06 eV above the valence-band top and 0.37 eV below the conduction-band bottom. No negative state was found to be stable in the gap.", "Counting from the valence-band top, the study from r²SCAN's energies, in the same gap, has (+1/0) shallow, about 0.018 eV from the conduction-band bottom by a hydrogen-like model.", "At a charge of +1, it has 4 Pt at 2.65 to 2.69 Å and 6 Ti at 3.05 to 3.09 Å, where Si had 4 Pt at 2.52 to 2.59 Å and 6 Ti at 2.99 to 3.03 Å. At a charge of 0, with one unpaired electron and 69% of the atoms' spin on one Ti, it has 4 Pt at 2.65 to 2.69 Å and 6 Ti at 3.05 to 3.09 Å, where Si had 4 Pt at 2.52 to 2.59 Å and 6 Ti at 2.99 to 3.03 Å.", "At a charge of 0, HSE06 leaves a force of 0.9 eV/Å, net of any in the perfect cell, on an atom, so that state might gain up to some tenths of an eV by relaxing.", "At a charge of −1 the extra electrons spread widely from each of the search's usual starting structures that settled in PBEsol, whose conduction band lies too low. So four distorted starting structures were relaxed again at a k-point where that band lies 0.25 eV higher. None gave a settled structure with those electrons localised in the gap. A DX centre isn't ruled out.", "The remaining notes are on the crystal's structure and ground state.", "The ground state's band edges weren't searched for again with spin–orbit coupling, so its gap with that may be too wide."], "on_the_method": {"known_error": "Twenty donors' levels were 0.13 eV from measured ones on average, but the eight deeper than 0.1 eV were 0.3 off and the worst 1.2."}}, "run_times": {"this_property": ["Our DFT code, r²SCAN single point (24 atoms, 24 k-points): 27 s on 4 vCPUs (AMD EPYC).", "Our DFT code, HSE06 single point with band energies (24 atoms, 48 k-points, bands at 1 k-point): 5.6 min on 32 vCPUs (Intel Xeon).", "Our DFT code, r²SCAN single point with band energies (24 atoms, 48 k-points, bands at 4 k-points): 14 s on 16 vCPUs (AMD EPYC).", "Our DFT code, r²SCAN DFPT Γ-point phonons, permittivity and Born charges with their ground state (24 atoms, 60 k-points, further k-points of its own for the field's response): 6.5 min on 16 vCPUs (AMD EPYC).", "pydefect, finite-size charge corrections, 12 runs: 2 to 3 s each on 4 vCPUs (AMD EPYC), summing to 26 s.", "Its runs, timed or not, include those on the perfect crystal, and the semilocal search for the defect's structures."]}}